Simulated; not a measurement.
{"formula": "KMgPuCl6", "space_group": "P-31c", "property": "Bader charges", "method": {"name": "r²SCAN+U (U = 1 eV on Pu), with Bader's analysis of the density", "program": "our DFT code", "known_error": "In our tests on over 100 crystals, our DFT code's and VASP's mean charges of an element differed by 0.01 e in the median, and by about 0.3 e at most, in perchlorates, where our DFT code's match a calculation with all the electrons."}, "notes": ["A Bader charge is not an oxidation state: in a salt it's usually smaller, and in an alloy it also counts how the atoms share the space.", "Our own script averages the atoms' charges, and gives any maximum of the density on a bond between two like atoms of a non-metal or metalloid to those atoms.", "The values leave out spin–orbit coupling.", "The remaining notes are on the crystal's structure and ground state.", "With spin–orbit coupling a gap in r²SCAN+U is usually too narrow, so it needn't be nearer the real one than the gap without.", "r²SCAN+U can choose the wrong magnetic order, or give one to a crystal that really has none."], "caution": "The crystal's structure or ground state is in some doubt; see the notes after the results.", "structure": {"cell": {"a": 6.872, "c": 13.367}, "sites": [["K", "2b", 0, 0, 0], ["Mg", "2c", "1/3", "2/3", 0.25], ["Pu", "2d", "2/3", "1/3", 0.25], ["Cl", "12i", 0.0243, 0.3787, 0.1409]], "relaxed_in": "r²SCAN+U (U = 1 eV on Pu)", "starting_structure": "a calculated one from the Alexandria database"}, "values": {"mean_charges_e": {"K": 0.89, "Mg": 1.75, "Pu": 2.08, "Cl": -0.78}, "mean_basin_volumes_Å3": {"K": 22.5, "Mg": 5.6, "Pu": 20.7, "Cl": 35.6}}, "ground_state": {"method": "r²SCAN+U", "program": "our DFT code", "energy_above_hull_meV_per_atom": 26, "magnetic_order": "ferromagnetic", "kind_of_order_is_decided_in_this_method": false}, "notes_on_the_results": {"notes": ["The basins leave out 4% of the cell, where the density is under 0.001 electrons per bohr³.", "The remaining notes are on the crystal's structure and ground state.", "The ground state's moments on plutonium are the spins alone, without the orbital moments that spin–orbit coupling brings. The real moments on plutonium, and their order, may be quite different, or they may vanish.", "The magnetic order is undecided, since the lowest states are too close to rank with confidence.", "An order of the f orbitals shifts atoms by up to 0.02 Å, which is averaged out in the structure that is given."]}, "run_times": {"this_property": ["Our DFT code, r²SCAN+U single point with Bader charges (18 atoms, 75 k-points, spin-polarised): 75 s on 16 vCPUs (Intel Xeon)."]}}